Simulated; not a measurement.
{"formula": "CoAs3", "space_group": "Im-3", "property": "relaxed structure and ground state", "method": {"name": "PBE", "program": "dft", "in_general": "The crystal is relaxed with density functional theory in a plane-wave PAW code, using PBE, a GGA functional, with spin. DFT starts from a learned potential's guess (PET-MAD or PET-OMat) where that lies near the starting structure, and from the starting structure too where the guess goes far. A few collinear magnetic orders are tried wherever a moment survives, and the relaxation keeps the starting symmetry unless such an order lowers it. All this is at 0 K, for perfectly ordered crystals, without zero-point energy, spin–orbit coupling, a Hubbard U or long-range dispersion forces."}, "structure": {"cell": {"a": 8.264}, "sites": [["Co", "8c", 0.25, 0.25, 0.25], ["As", "24g", 0, 0.1518, 0.3413]], "relaxed_in": "PBE", "starting_structure": "a measured one from the Crystallography Open Database", "before_relaxation": {"space_group": "Im-3", "cell": {"a": 8.195}, "sites": [["Co", "8c", 0.25, 0.25, 0.25], ["As", "24g", 0, 0.1503, 0.3431]]}}, "values": {"volume_Å3_per_atom": 17.64, "density_g_per_cm3": 6.68, "formation_energy_eV_per_atom": -0.303, "band_gap_eV": 0.0, "magnetic_order": "none"}, "measured": ["Measured at an unlisted temperature: a = 8.195 Å (Mandel and Donohue, Acta Crystallographica B 27, 2288, 1971; COD 2106188). The relaxed volume is 2.5% larger. In the measured cell, the relaxed fractional coordinates put every atom within 0.02 Å of its measured place."], "notes_on_the_results": {"notes": ["Relaxed CoAs₃: space group Im-3, 16 atoms in the primitive cell, 17.64 Å³ per atom, 6.68 g/cm³", "Neighbours: Co has 6 As at 2.34 Å [CoAs₆ octahedron, angles 85 to 95°]. As has 2 Co at 2.34 Å and 2 As at 2.51 and 2.62 Å.", "Formation energy: −0.303 eV per atom, from ferromagnetic hcp Co (space group P6_3/mmc) and grey As (space group R-3m).", "Magnetism: no moments. No lower state came from starting with parallel spins.", "Band gap (PBE): none, or under 0.05 eV, as the valence and conduction bands touch or nearly do. The density of states at the Fermi level, averaged over about 0.1 eV, is under 0.02 per eV per atom."]}, "run_times": {"this_calculation": ["PBE single point, 5 runs (16 atoms): from 9 s (5×5×5 k-mesh, light settings) to 46 s (32 k-points, spin-polarised) on 4 vCPUs (Intel Xeon), summing to 2.0 min.", "PBE relaxation (16 atoms, 6×6×6 k-mesh, 4 steps): 54 s on 16 vCPUs (Intel Xeon).", "PBE single point with band energies, 2 runs (16 atoms, 6×6×6 k-mesh): 24 s (bands at 2 k-points) and 34 s (bands at 59 k-points) on 4 vCPUs (Intel Xeon).", "PBE single point with band energies (16 atoms, 6×6×6 k-mesh, bands at 151 k-points): 67 s on 16 vCPUs (Intel Xeon).", "Together these used 44 vCPU-minutes."]}}